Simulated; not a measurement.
{"formula": "Fe2NiSi", "space_group": "P4/mmm", "property": "relaxed structure and formation energy", "method": {"name": "r²SCAN", "program": "dft", "known_error": "On magnetic metals in our tests, it missed measured formation enthalpies by 0.08 eV per atom and volumes by 2% on average. Its competing phases and elements may have used any of our builds. Put on one zero, their energies agreed within 0.13 meV per atom in nine of ten, but about one magnetic run in fifty ended in another state."}, "notes": ["A learned potential took the relaxation's first steps, and DFT finished it. No distortion of lower symmetry was looked for, except any that an order of spins or orbitals brings, so the crystal may be unstable against one.", "The hull is built from a list of measured and predicted phases of these elements, in the same method. Most of those were relaxed by a learned potential and then loosely by DFT, which in a few left the potential's cell as it was.", "In our tests the cohesive energies of 22 transition metals missed by 0.4 eV per atom on average, and a compound carries its elements' errors in proportion.", "The states at the Fermi level are averaged over about 0.1 eV.", "The formation energy is relative to ferromagnetic bcc Fe, ferromagnetic fcc Ni and diamond Si.", "r²SCAN puts the magnetic metals Cr, Fe and Co too low in energy beside many of their compounds, so one that has been made can seem unstable, most of all where that element is among its competing phases. In our tests, the formation energies of CoSb, Co₂P, Zr₂Co, HfCo₂, FeGe, FeSi and Cr₃Si lay about 0.1 to 0.2 eV per atom above measured ones, but those of Pt's alloys with Cr or Fe (CrPt₃, FePt, FePt₃ and Fe₃Pt) lay about as far below.", "r²SCAN can give a metal moments that are too large, or that the real one lacks, and can choose the wrong order."], "structure": {"cell": {"a": 3.443, "c": 3.781}, "sites": [["Fe", "2e", 0, 0.5, 0.5], ["Ni", "1a", 0, 0, 0], ["Si", "1c", 0.5, 0.5, 0]], "relaxed_in": "r²SCAN", "before_relaxation": {"source": "a calculated one from the Alexandria database", "space_group": "P4/mmm", "cell": {"a": 3.465, "c": 3.726}, "sites": [["Fe", "2e", 0, 0.5, 0.5], ["Ni", "1a", 0, 0, 0], ["Si", "1c", 0.5, 0.5, 0]]}}, "values": {"formation_energy_eV_per_atom": -0.267, "energy_above_hull_meV_per_atom": 51, "cohesive_energy_eV_per_atom": 4.93, "band_gap_eV": 0.0, "states_at_fermi_level_per_eV_per_atom": 0.49, "unenhanced_sommerfeld_coefficient_mJ_per_K2_per_mol_of_atoms": 1.16, "density_g_per_cm3": 7.36, "volume_Å3_per_atom": 11.2, "magnetic_order": "ferromagnetic", "kind_of_order_is_decided_in_this_method": true, "net_moment_μB_per_formula_unit": 5.14, "dimensions_of_bonding": 3, "is_polar": false, "nearest_neighbours_Å": {"Fe–Fe": 2.43, "Ni–Si": 2.43}, "neighbours": {"Fe": "4 Fe at 2.43 Å, 4 Ni at 2.56 Å and 4 Si at 2.56 Å [cuboctahedron]", "Ni": "4 Si at 2.43 Å and 8 Fe at 2.56 Å [cuboctahedron]", "Si": "4 Ni at 2.43 Å and 8 Fe at 2.56 Å [cuboctahedron]"}, "shortest_distances_of_other_pairs_Å": {"Ni–Ni": 3.44, "Si–Si": 3.44}, "lowest_mixture_of_other_formulas": [{"formula": "Fe5NiSi2", "space_group": "P-4m2", "share_of_atoms": 0.571, "formation_energy_eV_per_atom": -0.275, "structure_is_by_analogy": true}, {"formula": "Ni2Si", "space_group": "Pnma", "share_of_atoms": 0.268, "formation_energy_eV_per_atom": -0.529, "structure_is_from": "the Materials Project"}, {"formula": "Fe8Si", "space_group": "C2/m", "share_of_atoms": 0.161, "formation_energy_eV_per_atom": -0.115, "structure_is_from": "our own calculations"}], "energy_above_that_mixture_meV_per_atom": 51}, "measured": ["Measured on Fe2NiSi (inverse Heusler, Hg2CuTi type, F-43m): saturation moment per atom 1.025 μB (SQUID magnetometry)."], "notes_on_the_results": {"notes": ["Another structure of this formula, one from the Materials Project in space group F-43m, lies 37 meV per atom below the crystal. That structure has a formation energy of −0.304 eV per atom and 11.2 Å³ per atom, and is listed with 4 atoms in its primitive cell. On its own mesh of k-points, that structure's gap is zero in r²SCAN."]}, "run_times": {"relaxation_and_ground_state": ["The learned potential PET-OMat, first guess at the structure, which DFT may not use (4 atoms): 7 s on 4 vCPUs (Intel Xeon).", "r²SCAN single point, 15 runs: from 6 s (4 atoms, 896 k-points, light settings) to 38 s (16 atoms, 256 k-points, spin-polarised, light settings) on 4 vCPUs (Intel Xeon), summing to 4.8 min.", "r²SCAN single point (16 atoms, 1,176 k-points, spin-polarised): 37 s on 16 vCPUs (Intel Xeon).", "r²SCAN relaxation (4 atoms, 810 k-points, spin-polarised, 6 steps): 20 s on 4 vCPUs (Intel Xeon).", "r²SCAN relaxation, 5 runs (spin-polarised): from 8 s (8 atoms, 432 k-points, 2 steps) to 33 s (16 atoms, 256 k-points, 5 steps) on 16 vCPUs (Intel Xeon), summing to 88 s.", "r²SCAN single point with band energies (4 atoms, 4,704 k-points, bands at 409 k-points, spin-polarised): 19 s on 16 vCPUs (Intel Xeon).", "Together these used 59 vCPU-minutes."]}}